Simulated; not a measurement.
{"formula": "WGe2", "space_group": "I4/mmm", "property": "Seebeck coefficient against doping and temperature", "of": {"carriers": "holes"}, "method": {"name": "Boltzmann equation at a constant relaxation time, on r²SCAN's bands with spin–orbit coupling", "program": "The DFT code and BoltzTraP2 26.3.1", "known_error": "In our tests on six undoped semimetals at 300 K, it had the wrong sign in four, and missed the measured coefficients by 9 to 177 μV/K. In later tests with the DFT code on ScAs and WSi₂, whose bands overlap by over 1 eV, it had the right signs, and missed their small coefficients by up to 7 μV/K. Our only test on a doped crystal whose bands overlap by over 0.1 eV in r²SCAN was Cu₃SbSe₄, which is really a semiconductor, and there it missed measured coefficients by up to 340 μV/K."}, "notes": ["Each mass is that of one parabolic band with as many holes and the same conductivity or Seebeck coefficient. Those are of the holes alone, and count the undoped crystal's own among them.", "The values without an axis are for grains of all orientations side by side.", "While one sign of carrier conducts, the coefficient depends on how the relaxation time changes with energy, and not on its length. The second set of values has scattering in proportion to the density of states, which in doped crystals missed measurements by more, nearly always falling short, and sometimes had the wrong sign. Among undoped semimetals it had the measured sign in CoSi, NbP, NbAs, TaAs and ScAs, but on r²SCAN's bands not in Fe₂VAl.", "Doping only moves the Fermi level in the static crystal's bands, which is crude at 10²¹ per cm³. Phonon drag and polarons are left out, and whether the crystal can be so doped or so heated isn't calculated.", "The remaining notes are on the crystal's structure and ground state.", "The measured crystal that matches it was made under high pressure, and may be only metastable at normal pressure.", "A real form can lie above another if it is made at high pressure or temperature. DFT can also misrank two forms, as r²SCAN puts rutile above anatase, and hcp Co above bcc."], "caution": "Some of these results are doubtful; see the notes after them.", "values": {"net_doping_per_cm3": [1e+18, 1e+19, 1e+20, 1e+21], "seebeck_coefficient_microvolt_per_K": {"300 K": [-6, -5, -3, 10], "600 K": [-13, -12, -10, 8], "900 K": [-18, -18, -16, 3]}, "seebeck_coefficient_with_scattering_by_density_of_states_microvolt_per_K": {"300 K": [-15, -15, -14, -4], "600 K": [-27, -27, -26, -11], "900 K": [-37, -36, -35, -22]}, "seebeck_coefficient_by_axis_microvolt_per_K": {"a": {"300 K": [14, 14, 15, 24], "600 K": [21, 21, 23, 36], "900 K": [26, 26, 28, 41]}, "c": {"300 K": [-29, -29, -27, -15], "600 K": [-52, -52, -51, -39], "900 K": [-68, -68, -67, -59]}}, "conductivity_over_relaxation_time_1e18_per_ohm_m_s": {"300 K": [160, 160, 160, 170], "600 K": [180, 180, 180, 180], "900 K": [200, 200, 200, 200]}, "conductivity_over_relaxation_time_by_axis_1e18_per_ohm_m_s": {"a": {"300 K": [130, 130, 140, 160], "600 K": [150, 150, 150, 170], "900 K": [160, 160, 160, 180]}, "c": {"300 K": [220, 220, 220, 180], "600 K": [250, 250, 240, 200], "900 K": [280, 280, 270, 230]}}, "undoped_seebeck_coefficient_microvolt_per_K": {"300 K": -6, "600 K": -13, "900 K": -18}, "undoped_seebeck_coefficient_with_scattering_by_density_of_states_microvolt_per_K": {"300 K": -15, "600 K": -27, "900 K": -37}, "undoped_seebeck_coefficient_by_axis_microvolt_per_K": {"a": {"300 K": 14, "600 K": 21, "900 K": 26}, "c": {"300 K": -29, "600 K": -52, "900 K": -68}}, "undoped_conductivity_over_relaxation_time_1e18_per_ohm_m_s": {"300 K": 160, "600 K": 180, "900 K": 200}, "undoped_conductivity_over_relaxation_time_by_axis_1e18_per_ohm_m_s": {"a": {"300 K": 130, "600 K": 150, "900 K": 160}, "c": {"300 K": 220, "600 K": 250, "900 K": 280}}, "undoped_carriers_of_each_sign_per_cm3": {"300 K": 1.1e+21, "600 K": 1.2e+21, "900 K": 1.4e+21}, "fermi_level_below_the_valence_band_top_eV": {"300 K": [0.64, 0.64, 0.65, 0.71], "600 K": [0.64, 0.64, 0.65, 0.71], "900 K": [0.64, 0.64, 0.64, 0.7]}, "conductivity_mass_in_electron_masses": {"300 K": [0.41, 0.41, 0.42, 0.48], "600 K": [0.43, 0.43, 0.44, 0.49], "900 K": [0.46, 0.46, 0.46, 0.5]}, "seebeck_mass_in_electron_masses": {"300 K": [1.0, 1.0, 1.1, 1.7], "600 K": [1.1, 1.1, 1.1, 1.5], "900 K": [1.1, 1.1, 1.2, 1.4]}, "highest_power_factor_over_relaxation_time_1e10_W_per_m_K2_s": {"300 K": 1.7, "600 K": 1.2, "900 K": 0.14}, "doping_at_that_power_factor_per_cm3": {"300 K": 1e+21, "600 K": 1e+21, "900 K": 1e+21}, "seebeck_coefficient_at_that_power_factor_microvolt_per_K": {"300 K": 10, "600 K": 8, "900 K": 3}, "overlap_of_these_bands_eV": 1.09}, "structure": {"cell": {"a": 3.323, "c": 8.179}, "sites": [["W", "2a", 0, 0, 0], ["Ge", "4e", 0, 0, 0.3377]], "relaxed_in": "r²SCAN", "starting_structure": "a calculated one from the Materials Project"}, "ground_state": {"method": "r²SCAN", "program": "dft", "energy_above_hull_meV_per_atom": 127, "magnetic_order": "none"}, "notes_on_the_results": {"notes": ["The undoped crystal's own electrons and holes change the coefficient by 10 μV/K or more up to 10²¹ per cm³ at 300 K, up to 10²¹ at 600 K and up to 10²¹ at 900 K, and the second set's often at heavier doping and lower temperature too. Those values, of which some even have their sign reversed, hang on the overlap, and on giving electrons and holes the same relaxation time. HSE06 gives these bands no gap.", "The bands have an overlap of 1.09 eV, against an overlap of 1.22 eV without spin–orbit coupling. A narrow gap or an overlap can change much with the method, and these results with it.", "Within 0.3 eV of their top, the valence bands have maxima at Γ (one valley) and at a point near k = (0, 0, 0.63) (2 valleys, 0.02 eV lower). Here k is in the reciprocal axes of the conventional cell. Valleys with a barrier of under 15 meV between them count as one.", "BoltzTraP2 interpolated the bands from 696 k-points that symmetry leaves distinct, and misses further points in and around the overlap by about 2 meV.", "If the real crystal has a gap, even HSE06 may leave it too narrow or closed, since the structure was relaxed without one, which can move the bonds that set it.", "The undoped values hang on the overlap, and the coefficient above all on the assumption that electrons and holes have the same relaxation time.", "The highest power factor is sought among the dopings of 10¹⁷ to 10²¹ per cm³ that give the coefficient the carriers' own sign, and leave the Fermi level within 0.5 eV of the overlap. At 300, 600 and 900 K it is still rising at one of those limits. At 300, 600 and 900 K its coefficient is under 100 μV/K in size, so the carriers' own conduction of heat would leave a poor thermoelectric.", "The remaining notes are on the crystal's structure and ground state.", "Another structure of this formula, one from the Materials Project in space group Pnma, lies 58 meV per atom below the crystal."]}, "run_times": {"this_property": ["r²SCAN+SOC single point with band energies, 2 runs (3 atoms, 1,125 k-points): 15 s (bands at 89 k-points) and 15 s (bands at 99 k-points) on 4 vCPUs (AMD EPYC).", "r²SCAN+SOC single point with band energies, 2 runs (3 atoms, 1,125 k-points): 9 s (bands at 280 k-points) and 9 s (bands at 260 k-points) on 16 vCPUs (AMD EPYC).", "BoltzTraP2, band interpolation and Boltzmann transport (3 atoms, 6 bands, 696 irreducible k-points): 46 s on 4 vCPUs (Intel Xeon).", "BoltzTraP2, band interpolation and search for valleys (3 atoms, 6 bands, 696 irreducible k-points): 45 s on 4 vCPUs (Intel Xeon).", "Together these used 13 vCPU-minutes."]}}